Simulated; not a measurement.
{"formula": "MgSn", "space_group": "R-3m", "property": "phonon-limited electrical resistivity", "method": {"name": "An attempt at harmonic phonons and their coupling to the electrons by linear response in r²SCAN, without spin–orbit coupling", "program": "dft", "known_error": "In our tests, several metals that have been made had an imaginary phonon in PBEsol, and of the 48 that didn't, three had one in r²SCAN."}, "notes": ["The remaining notes are on the crystal's structure and ground state.", "r²SCAN puts grey tin, the reference for Sn, about 0.1 eV per atom too far below white tin, the metal (against the real difference in Mehl et al., arXiv:2010.07168). So a metal's formation energy can be about 0.1 eV too high for each Sn atom, as our fit to measured intermetallics also finds, with a wide scatter. That changes its energy above the hull only where elemental Sn is a competing phase."], "structure": {"cell": {"a": 3.527, "c": 13.363}, "sites": [["Mg", "3a", 0, 0, 0], ["Sn", "3b", 0, 0, 0.5]], "relaxed_in": "r²SCAN", "starting_structure": "a calculated one from the Alexandria database"}, "values": {"resistivity_300K_microohm_cm": null}, "ground_state": {"method": "r²SCAN", "program": "dft", "energy_above_hull_meV_per_atom": 104, "magnetic_order": "none"}, "notes_on_the_results": {"notes": ["No value is given. In r²SCAN it has an imaginary harmonic phonon, of 6.2i meV at q = (0, 0.5, 1) in the reciprocal axes of the cell that is given. The crystal may distort, or be held by its atoms' own motion, or the functional may be wrong. In that phonon, Sn has 69% of the atoms' mean square displacement and Mg 31%. That displacement is 75% in the plane of a and b and 25% along c. Of the mean square motion between Sn and its nearest neighbours (Mg), nearly all is across the bonds."]}, "run_times": {"this_property": ["r²SCAN single point (2 atoms, 196 k-points): 4 s on 4 vCPUs (Intel Xeon).", "r²SCAN relaxation (2 atoms, 1,960 k-points, 4 steps): 12 s on 4 vCPUs (Intel Xeon).", "r²SCAN relaxation (2 atoms, 5,324 k-points, 4 steps): 9 s on 16 vCPUs (Intel Xeon).", "r²SCAN DFPT electron–phonon coupling with its ground state, Boltzmann resistivity and Eliashberg equations, stopped early after an imaginary phonon (2 atoms, 972 k-points, 36-point q-mesh): 71 s on 16 vCPUs (Intel Xeon).", "Together these used 22 vCPU-minutes."]}}